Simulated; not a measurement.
{"series": "Permittivity and gap: anatase TiO₂ with 1 Y for Ti and 1 M for Ti in 8 formula units, in the lowest arrangement found, stress-free", "what_changes": "M", "about": "These values are gathered from the members' own records, and the series may have further members that aren't given here. A pair of members is compared in the methods that have both. The methods disagree on it if two put it in opposite orders, each by more than any stated margin, and it's otherwise too close to tell if one is within that margin. Signs are counted likewise. A percentage is null where the mean size is within the margin. Agreement between methods doesn't show that they're right.", "quantities": [{"quantity": "1000 over the mean static permittivity", "methods_and_checks": ["DFT in VASP at 0 K, in small ordered cells, from structures that the learned potential PET-MAD proposed. Each functional has its own relaxations. A ferroelectric cell's permittivity is that of one frozen domain. So a dopant or strain that makes it more polar can lower it here, and yet raise it at room temperature, by bringing the Curie point nearer. No such permittivity has a check against measurements. Of the checks against measurements that bear on such cells, r²SCAN+rVV10 passed 1 and missed 3, as the members' records say. It missed the check of changes with doping and alloying. A doped cell is one arrangement in one shape of cell, either of which can decide the sign of a change."], "members": [{"member": "P", "note": "As the cell repeats, its added Y and P atoms form endless sheets of sites under 4 Å apart. By formal charges, its ions' shifts give a polarisation in µC/cm² of 6.3 in r²SCAN+rVV10, 6.2 in PBEsol and 4.3 in the LDA. Its own record lists a doubt.", "r²SCAN+rVV10": 39.6, "PBEsol": 38.1, "LDA": 41.4}, {"member": "Sb", "note": "By formal charges, its ions' shifts give a polarisation in µC/cm² of 6.6 in r²SCAN+rVV10, 6.5 in PBEsol and 6.6 in the LDA. Its own record lists a doubt.", "r²SCAN+rVV10": 24.9, "PBEsol": 25.6, "LDA": 20.8}, {"member": "Ta", "note": "By formal charges, its ions' shifts give a polarisation in µC/cm² of 5.1 in r²SCAN+rVV10, 5 in PBEsol and 4.9 in the LDA. Its own record lists a doubt.", "r²SCAN+rVV10": 22.5, "PBEsol": 21.3, "LDA": 13.3}, {"member": "V", "note": "As the cell repeats, its added Y and V atoms form endless sheets of sites under 4 Å apart. By formal charges, its ions' shifts give a polarisation in µC/cm² of 7.5 in r²SCAN+rVV10, 7 in PBEsol and 8.4 in the LDA. Its own record lists a doubt.", "r²SCAN+rVV10": 8.9, "PBEsol": 6.4, "LDA": 17.8}], "agreement": {"margin": 0.5, "all methods": {"on_each_member's_sign": {"agree": 4, "disagree": 0}, "on_each_pair's_order": {"agree": 5, "disagree": 1}}, "PBEsol against r²SCAN+rVV10": {"on_each_member's_sign": {"agree": 4, "disagree": 0}, "on_each_pair's_order": {"agree": 6, "disagree": 0}, "mean_difference": -1.12, "mean_absolute_difference_as_percent_of_the_mean_size": 6.2, "mean_absolute_difference_in_changes_between_members_as_percent_of_their_mean_size": 10.5}, "LDA against r²SCAN+rVV10": {"on_each_member's_sign": {"agree": 4, "disagree": 0}, "on_each_pair's_order": {"agree": 5, "disagree": 1}, "mean_difference": -0.65, "mean_absolute_difference_as_percent_of_the_mean_size": 25.0, "mean_absolute_difference_in_changes_between_members_as_percent_of_their_mean_size": 63.7}}}, {"quantity": "the permittivity between fields of ±1 MV/cm along the most polarisable axis", "methods_and_checks": ["DFT in VASP at 0 K, in small ordered cells, from structures that the learned potential PET-MAD proposed. Each functional has its own relaxations. Of the checks against measurements that bear on such cells, r²SCAN+rVV10 passed none and missed 1, as the members' records say. A doped cell is one arrangement in one shape of cell, either of which can decide the sign of a change."], "members": [{"member": "P", "note": "As the cell repeats, its added Y and P atoms form endless sheets of sites under 4 Å apart. Its own record lists a doubt.", "r²SCAN+rVV10": 35.2, "PBEsol": 36.0, "LDA": 32.2}, {"member": "Sb", "note": "The field switches it in r²SCAN+rVV10 and PBEsol. Its own record lists a doubt.", "r²SCAN+rVV10": 84.4, "PBEsol": 92.6, "LDA": 65.2}, {"member": "Ta", "note": "Its own record lists a doubt.", "r²SCAN+rVV10": 52.6, "PBEsol": 57.0, "LDA": 48.9}, {"member": "V", "note": "As the cell repeats, its added Y and V atoms form endless sheets of sites under 4 Å apart. The field switches it in r²SCAN+rVV10. Its own record lists a doubt.", "r²SCAN+rVV10": 99.4, "PBEsol": 99.6, "LDA": 75.1}], "agreement": {"margin": 2.3, "all methods": {"on_each_member's_sign": {"agree": 4, "disagree": 0}, "on_each_pair's_order": {"agree": 6, "disagree": 0}}, "PBEsol against r²SCAN+rVV10": {"on_each_member's_sign": {"agree": 4, "disagree": 0}, "on_each_pair's_order": {"agree": 6, "disagree": 0}, "mean_difference": 3.4, "mean_absolute_difference_as_percent_of_the_mean_size": 5.0, "mean_absolute_difference_in_changes_between_members_as_percent_of_their_mean_size": 12.3}, "LDA against r²SCAN+rVV10": {"on_each_member's_sign": {"agree": 4, "disagree": 0}, "on_each_pair's_order": {"agree": 6, "disagree": 0}, "mean_difference": -12.6, "mean_absolute_difference_as_percent_of_the_mean_size": 18.5, "mean_absolute_difference_in_changes_between_members_as_percent_of_their_mean_size": 35.4}}}, {"quantity": "the gap, in eV", "methods_and_checks": ["DFT in VASP at 0 K, in small ordered cells, from structures that the learned potential PET-MAD proposed. Each functional has its own relaxations, but for the hybrids and any G₀W₀, which are on the r²SCAN+rVV10 structures. Of the checks against measurements that bear on such cells, HSE06 passed 1 and missed none, as the members' records say. A doped cell is one arrangement in one shape of cell, either of which can decide the sign of a change."], "members": [{"member": "P", "note": "As the cell repeats, its added Y and P atoms form endless sheets of sites under 4 Å apart. Its own record lists a doubt.", "r²SCAN+rVV10": 2.61, "PBEsol": 2.22, "LDA": 2.29, "HSE06": 3.79, "dielectric-dependent hybrid": 3.84}, {"member": "Sb", "note": "Its own record lists a doubt.", "r²SCAN+rVV10": 2.6, "PBEsol": 2.22, "LDA": 2.19, "HSE06": 3.81, "dielectric-dependent hybrid": 3.87}, {"member": "Ta", "note": "Its own record lists a doubt.", "r²SCAN+rVV10": 2.52, "PBEsol": 2.12, "LDA": 2.09, "HSE06": 3.66, "dielectric-dependent hybrid": 3.67}, {"member": "V", "note": "As the cell repeats, its added Y and V atoms form endless sheets of sites under 4 Å apart. Its own record lists a doubt.", "r²SCAN+rVV10": 2.1, "PBEsol": 1.84, "LDA": 1.75, "HSE06": 3.24, "dielectric-dependent hybrid": 3.23}], "agreement": {"margin": 0.02, "all methods": {"on_each_member's_sign": {"agree": 4, "disagree": 0}, "on_each_pair's_order": {"agree": 5, "disagree": 1}}, "PBEsol against r²SCAN+rVV10": {"on_each_member's_sign": {"agree": 4, "disagree": 0}, "on_each_pair's_order": {"agree": 5, "disagree": 0, "too_close_to_tell": 1}, "mean_difference": -0.357, "mean_absolute_difference_as_percent_of_the_mean_size": 14.5, "mean_absolute_difference_in_changes_between_members_as_percent_of_their_mean_size": 26.7}, "LDA against r²SCAN+rVV10": {"on_each_member's_sign": {"agree": 4, "disagree": 0}, "on_each_pair's_order": {"agree": 5, "disagree": 0, "too_close_to_tell": 1}, "mean_difference": -0.378, "mean_absolute_difference_as_percent_of_the_mean_size": 15.4, "mean_absolute_difference_in_changes_between_members_as_percent_of_their_mean_size": 24.2}, "HSE06 against r²SCAN+rVV10": {"on_each_member's_sign": {"agree": 4, "disagree": 0}, "on_each_pair's_order": {"agree": 5, "disagree": 0, "too_close_to_tell": 1}, "mean_difference": 1.17, "mean_absolute_difference_as_percent_of_the_mean_size": 47.5, "mean_absolute_difference_in_changes_between_members_as_percent_of_their_mean_size": 15.5}, "dielectric-dependent hybrid against r²SCAN+rVV10": {"on_each_member's_sign": {"agree": 4, "disagree": 0}, "on_each_pair's_order": {"agree": 5, "disagree": 0, "too_close_to_tell": 1}, "mean_difference": 1.19, "mean_absolute_difference_as_percent_of_the_mean_size": 48.6, "mean_absolute_difference_in_changes_between_members_as_percent_of_their_mean_size": 31.1}}}]}